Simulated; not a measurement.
{"formula": "BaLa2O4", "space_group": "Fd-3m", "property": "point defect", "of": {"defect": "Zr on La's site"}, "method": {"name": "HSE06 supercell at one k-point, with the atoms held where r²SCAN left them after a search in PBEsol, and corrected for its size", "program": "VASP 6.6.1, with our DFT code for the band gap and the permittivities, and pydefect 0.10.1 for the correction"}, "notes": ["Charges from +1 to −1 were calculated, in a supercell of 56 atoms whose images lie 10.5 Å apart. There, at one mean-value k-point, away from Γ, VASP relaxed nine defect structures with PBEsol, and then, with r²SCAN, the best at each charge that the defect held. A relaxation stops, often at its first step in the second functional, once it is predicted to gain under 4 meV more in the first or 8 meV in the second, and that gain is counted. One that runs out of steps may have up to 50 meV left. The size correction (after Kumagai and Oba) uses a static permittivity of 18.3.", "Only the nearest neighbours are listed, so longer bonds may be left out.", "The remaining notes are on the crystal's structure and ground state.", "The gap in r²SCAN is typically 20 to 30% too narrow, by our tests."], "caution": "Some of these results are doubtful; see the notes after them.", "structure": {"origin_choice": 2, "cell": {"a": 10.492}, "sites": [["Ba", "8a", 0.125, 0.125, 0.125], ["La", "16d", 0.5, 0.5, 0.5], ["O", "32e", 0.2679, 0.2679, 0.2679]], "relaxed_in": "r²SCAN", "starting_structure": "a calculated one from the Materials Project"}, "values": {"host_band_gap_eV": 4.84, "stable_charges": [1, 0], "further_charges_may_be_stable": true, "transition_levels": [{"charges": "+1/0", "above_valence_band_eV": null, "below_conduction_band_eV": null}]}, "ground_state": {"method": "r²SCAN", "program": "our DFT code", "energy_above_hull_meV_per_atom": 22, "magnetic_order": "none"}, "notes_on_the_results": {"notes": ["VASP then ran HSE06 on two of the defect's structures and on the perfect cell, with the atoms held. Those are the states that were stable in r²SCAN or might become so, with any other spin that lay lowest in PBEsol but that neither of the two could hold, and the hybrid hasn't tested any other charge. The valence-band top is the perfect cell's highest level, moved by r²SCAN's step from its k-point to the true top, and the gap of 4.8 eV is HSE06's by our DFT code.", "As the Fermi level rises through the gap, the defect's charge goes from +1 to 0. (+1/0) isn't settled: at a charge of 0, the search for a trapped electron found only one that has at most a quarter of its orbital on any one atom, and whose depth this method can't give. Such a carrier can still be a small polaron that one atom shares with its neighbours. By r²SCAN or r²SCAN+rVV10, with the self-interaction taken out, most that we examined had over two thirds of their orbital on seven atoms. It isn't known whether the defect can turn negative.", "Counting from the valence-band top, the study from r²SCAN's energies, in the same gap, has (+1/0) not settled.", "At a charge of +1, it has 6 O at 2.16 Å, where La had 6 O at 2.45 Å.", "In HSE06 some of the charge is in a band at a charge of 0, so that state is left out.", "Where Zr has a partly filled d or f shell, its levels are less sure, since its structures and spins come from semilocal functionals, and a hybrid too can misplace such a shell. Much of the conduction-band bottom lies on La, whose 4f levels r²SCAN misplaces, so the defect's levels are less sure than usual. At a charge of −1 the extra electrons spread widely from each of the search's usual starting structures that settled in PBEsol, whose conduction band lies too low. So three distorted starting structures were relaxed again at a k-point where that band lies 0.69 eV higher. The lowest structure that kept those electrons localised gave no such state back at the usual k-point, with its atoms held. A DX centre isn't ruled out.", "These further numbers aren't settled. A state at a charge of 0 isn't counted, since some of the charge is in a band. If it is counted, then by HSE06's own states, at +1 and 0, (+1/0) lies 0.14 eV inside the conduction band. The energy of an electron in a wide orbital depends on the cell. At its one k-point, the perfect crystal's lowest empty level lies 0.48 eV above the conduction-band bottom, and the electron gains up to 0.11 eV by exchange with itself.", "HSE06 often makes so wide a gap too narrow, by a few tenths of an eV or, in the widest, by over 2 eV, so levels may lie further from one edge or both than is given, and one just inside the true gap may be missed.", "The remaining notes are on the crystal's structure and ground state.", "The crystal lies 22 meV per atom above another structure of this formula, one from the Materials Project in space group Pnma."], "on_the_method": {"known_error": "Twenty donors' levels were 0.13 eV from measured ones on average, but the eight deeper than 0.1 eV were 0.3 off and the worst 1.2."}}, "run_times": {"this_property": ["Our DFT code, r²SCAN single point (14 atoms, 3×3×3 k-mesh): 4 s on 4 vCPUs (Intel Xeon 6975P-C).", "Our DFT code, HSE06 single point with band energies (14 atoms, 16 k-points, bands at 1 k-point): 26 s on 16 vCPUs (AMD EPYC).", "Our DFT code, r²SCAN single point with band energies (14 atoms, 4×4×4 k-mesh, bands at 4 k-points): 9 s on 4 vCPUs (AMD EPYC).", "Our DFT code, r²SCAN DFPT Γ-point phonons, permittivity and Born charges with their ground state (14 atoms, 3×3×3 k-mesh, further k-points of its own for the field's response): 16 s on 16 vCPUs (AMD EPYC).", "pydefect, finite-size charge corrections, 17 runs: 2 to 4 s each on 4 vCPUs, summing to 43 s.", "Its runs, timed or not, include those on the perfect crystal, and the semilocal search for the defect's structures."]}}